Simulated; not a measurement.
{"formula": "CaRh3P2", "space_group": "C2/m", "property": "plasma frequency and Fermi velocity", "method": {"name": "r²SCAN", "program": "The DFT code and BoltzTraP2 26.3.1", "known_error": "In our tests on 28 metals, its plasma frequencies missed the measured ones by 13% in the median and were mostly too high, most of all in the magnets Fe and FeSn, at 1.7 and 2.6 times the measured."}, "notes": ["BoltzTraP2 interpolated the bands from 257 irreducible k-points. The sums over the Fermi surface are at 300 K, without spin–orbit coupling. The plasma frequency is Drude's, unscreened. All electrons are taken to have one mean free path λ, which isn't calculated. Correlations that make electrons heavier are left out."], "structure": {"cell": {"a": 15.609, "b": 3.857, "c": 9.664, "beta": 107.43}, "sites": [["Ca", "2a", 0, 0, 0], ["Ca", "4i", 0.158, 0, 0.6952], ["Rh", "2d", 0, 0.5, 0.5], ["Rh", "4i", 0.0359, 0, 0.3184], ["Rh", "4i", 0.2191, 0, 0.398], ["Rh", "4i", 0.321, 0, 0.0427], ["Rh", "4i", 0.3713, 0, 0.7909], ["P", "4i", 0.1963, 0, 0.1325], ["P", "4i", 0.3623, 0, 0.5499], ["P", "4i", 0.4594, 0, 0.2201]], "relaxed_in": "r²SCAN", "starting_structure": "a calculated one from the Alexandria database"}, "values": {"plasma_frequency_eV": 2.52, "rms_fermi_velocity_1e5_m_per_s": 3.34, "resistivity_times_mean_free_path_1e-16_ohm_m2": 27.2, "lowest_plasma_frequency_eV": 1.22, "highest_plasma_frequency_eV": 3.32, "resistivity_times_mean_free_path_along_best_axis_1e-16_ohm_m2": 15.1, "resistivity_times_mean_free_path_along_worst_axis_1e-16_ohm_m2": 105}, "ground_state": {"method": "r²SCAN", "program": "dft", "energy_above_hull_meV_per_atom": 42, "magnetic_order": "none"}, "notes_on_the_results": {"notes": ["The plasma frequency is 3.32 eV along b, 2.55 along a and 1.22 normal to the ab plane, with a root mean square of 2.52. On their own k-mesh, these sums have 0.33 states per eV and atom at the Fermi level.", "The resistivity times λ is 15.1 × 10⁻¹⁶ Ω m² along b, 29.1 along a and 105 normal to the ab plane, with a harmonic mean of 27.2."]}, "run_times": {"this_property": ["r²SCAN single point with band energies, 3 runs (18 atoms, 180 k-points): from 20 s (bands at 82 k-points) to 41 s (bands at 320 k-points) on 16 vCPUs, summing to 83 s.", "BoltzTraP2, band interpolation and Boltzmann transport, 2 runs (18 atoms, 6 bands): 2 s (82 irreducible k-points) and 2 s (257 irreducible k-points) on 4 vCPUs (Intel Xeon).", "Together these used 22 vCPU-minutes."]}}